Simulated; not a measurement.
{"formula": "Ca2Pd4Ga3Sn", "space_group": "P-4m2", "property": "optical response and colour of a metal", "method": {"name": "r²SCAN", "program": "dft", "known_error": "In our tests on 21 metals, its reflectance near 633 nm missed the measured one by 4 percentage points in the median, but by 19 to 28 in copper, TiN and AuAl₂, and in an earlier test by 38 in VN."}, "notes": ["The spectrum is that of independent particles, without local fields or spin–orbit coupling. The free electrons' damping isn't calculated, but taken as 0.1 eV. The transitions between bands are smeared by 0.1 eV, and their lifetimes, which would smooth peaks and dips, are left out.", "A reflectance is a flat surface's at normal incidence, and the colour is that of its mirror reflection in daylight. They and ε are means over polarisations. The film is free-standing and has that mean ε, and the sunlight is AM1.5G. The sphere is far smaller than the wavelength, and a value for a range is a mean over photon energy.", "The lowest plasmon is taken as the first energy at which ε₁ rises through zero with an ε₂ under 2, or under 5 if that zero is sharp. The strongest peak of energy loss can lie far higher. Over 8 eV ε₁ often grazes zero, so the plasmon can be many eV wide, and another zero could have counted. Its energy hasn't been tested against measurement."], "structure": {"cell": {"a": 4.327, "c": 10.49}, "sites": [["Ca", "2g", 0, 0.5, 0.2421], ["Pd", "1a", 0, 0, 0], ["Pd", "1b", 0.5, 0.5, 0], ["Pd", "2g", 0, 0.5, 0.6451], ["Ga", "1c", 0.5, 0.5, 0.5], ["Ga", "2g", 0, 0.5, 0.8793], ["Sn", "1d", 0, 0, 0.5]], "relaxed_in": "r²SCAN", "starting_structure": "a calculated one from the Alexandria database"}, "values": {"unscreened_plasma_energy_of_free_electrons_eV": 4.8, "least_unscreened_plasma_energy_over_polarisations_eV": 3.93, "polarisation_of_plasmon_and_onset": "across c", "lowest_plasmon_eV": 12.35, "interband_onset_eV": null, "reflectance_percent": {"450 nm": 57, "550 nm": 71, "633 nm": 75, "650 nm": 75}, "permittivity_at_633_nm": {"ε1": -15, "ε2": 11}, "interband_ε2": {"0.5 eV": 69, "0.75 eV": 56, "1 eV": 39, "1.25 eV": 31, "1.5 eV": 22, "2 eV": 10, "3 eV": 4.9, "5 eV": 5.6}, "plasmonic_quality_−ε1/ε2_at_633_nm": 1.3, "colour_CIELAB": {"L*": 88, "a*": -1, "b*": 12, "C*": 12}, "sunlight_absorbed_by_an_opaque_piece_percent": 28, "daylight_through_a_10_nm_film_percent": 39, "width_of_hyperbolic_range_eV": 0.0, "absorption_of_a_small_sphere_in_water_um2_per_um3": {"400 to 700 nm": 33, "700 to 1350 nm": 3.6}, "mean_interband_ε2_from_800_to_2500_nm": 41}, "ground_state": {"method": "r²SCAN", "program": "dft", "energy_above_hull_meV_per_atom": 39, "magnetic_order": "none"}, "notes_on_the_results": {"notes": ["The free electrons' plasma energy is 4.80 eV (5.2 across c and 3.9 along c). The plasmon is given for light polarised across c, where the crystal conducts best. That polarisation's ε₁ first rises through zero at 3.98 eV, but with an ε₂ of 4.3 that is too damped to count as a plasmon. With such a loss a zero counts only if its width is under a fifth of its energy, and this one's width is 1.80 eV. The lowest zero that is sharp, or has little loss, is the plasmon at 12.35 eV.", "Up to 8 eV, the mean ε₂ of the transitions between bands has a local peak of 6.4 at 4.5 eV. For light polarised across c, the ε₂ of the transitions between bands is already over 1 at 0.3 eV, the lowest energy that is looked at, so no onset is given. A clear window, in which it stays under 1 just above the plasmon, is looked for only where the plasmon lies under 5 eV.", "Between 0.5 and 5 eV, a small sphere of it in water absorbs with its most prominent peak at 3.00 eV, where its cross-section for each volume is 64 μm² per μm³ and ε is −2.5 + 3.9i for the polarisation that absorbs most. The sphere's plasmon needs ε₁ near −3.5 and a small ε₂.", "From 3.45 eV to 3.97 eV, ε₁ is negative for one polarisation and positive for another, and that is the widest of several such stretches. But to count as hyperbolic it has to be larger in size than ε₂ in both, and no such range is 0.05 eV wide. Within that stretch it comes nearest at 3.68 eV, where ε is −0.95 + 4.6i across c and 0.97 + 5.7i along c."]}, "run_times": {"this_property": ["r²SCAN single point with independent-particle optics (10 atoms, 294 k-points, 147-point k-mesh for the optics, 164 bands, k·p interpolation between the k-points): 94 s on 4 vCPUs (AMD EPYC)."]}}